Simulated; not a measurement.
{"what": "The passage of one S atom through monolayer h-BN with a single N vacancy.", "series": ["Non-metal atoms through monolayer h-BN with a single N vacancy (the atom changes)", "S atoms through openings in monolayer h-BN (the opening changes)"], "method": "Plane-wave PAW DFT in VASP 6.6.1, with Gaussian smearing of 0.01 eV, and a correction of the energy for the cell's dipole. Structures, and every value that names no other method, are from r²SCAN+rVV10 on Γ alone, at its own lattice constant. Structures, paths and vibrations are on quicker settings (450 eV, coarser grids and softer datasets), and the values under energies are single points at 500 eV. At each minimum and top the next lower total moment was tried too. So was the next higher, if the free guest and the empty sheet have that much, if moments were opposed, or if the gap for turning a spin was under 1.2 eV. Where a low-lying state had two or more unpaired electrons on separate atoms, one start with those opposed was tried as well. The values of HSE06+D3(BJ), rev-vdW-DF2, RPBE+D3(0) are single points at those structures, from r²SCAN+rVV10's lowest spin state and any of another total within 0.4 eV, and not their own minima or saddles. D3 is added by the library dftd3, with no three-body term. The periodic cell is neutral, with one guest, and the sheet free-standing, with no substrate or field. Spin is collinear, with no spin–orbit coupling. Energies are static, with no zero-point or thermal terms, except where they say so.", "search": "The learned potential PET-MAD-S 1.6 proposed the structures: it dropped the atom on up to ten spots of each face (or of one, where they're alike) and put it at 16 random places in the sheet, all within 2.3 Å of the defect's middle, and relaxed 8 ways through, of which 1 had its minima relaxed in DFT. The minima and tops given here were then relaxed in r²SCAN+rVV10, with every atom free and the cell fixed, by our own optimiser. A hop's images were roughly relaxed across it, each with a spring to its proposed place, and its saddle was then converged with no spring. A saddle's order was tested only in the guest's own vibrations. The atom was also dropped into the widest channel in r²SCAN+rVV10 itself, and straight over the potential's best landing if that lay within the sheet and no other drop had reached it. The path is the lowest over all those hops, which may be joined through copies by symmetry. Hops that looked far lower than the highest weren't climbed. No path was tried on which the atom stays behind in place of one of the sheet's, or carries one away, so a lower route may exist.", "lab_check": "This kind missed its only measured barrier: r²SCAN+rVV10 gives 4.2 eV for H through flat graphene, four times the 1.0 eV that one lab infers for it (Sun et al., arXiv:1912.09220), perhaps of another process. H's binding to graphene is within 3% of a value inferred from its lifetime on graphite, and Si's bond in graphene's vacancy within 4% of its imaged length. Six of seven observed sites or moments are right. The exception is H on h-BN, which is seen on B in a thin film, and here rests unbonded. Nothing is checked for the chalcogenides, or for a barrier at a defect.", "known_errors": "The search can miss a lower path or minimum. Two random cases that were searched again, harder and from another seed, gave the same within 1 meV, which is too few to say how often. The cell's size is still untested for atoms. The other functionals are at the main one's lattice constant, so part of their spread is strain. In graphene and h-BN, RPBE gains about 0.8 eV for each Å by which the sheet's bonds lengthen in all, which can be most of a low barrier, and rev-vdW-DF2 a third of that. ", "definitions": "A minimum counts if the guest has pulled none of the sheet's atoms from its place and lies within 3.1 Å of the defect's axis, or else only where no other was found. A landing is the lowest such one that an atom dropped from that side relaxed into, which can lie within the sheet, or any lower one on the paths at over 0.5 Å from the middle on that side, if the way from there has the same top. A barrier is the path's top over that landing, so it leaves out the energy to get away again afterwards. The binding energy is the free atom's and the empty sheet's, less that of the deepest minimum that counts, which needn't lie on the path. A height is over the sheet's middle plane, as that lies about the atom. ", "empty_sheet": {"cell": "B36N35", "lattice_constant_A": 2.498, "faces_are_alike": false, "widest_straight_channel_radius_to_the_nuclei_A": 1.39, "buckling_A": 0.51, "cell_moment_muB": {"r²SCAN+rVV10": 1.0, "HSE06+D3(BJ)": 1.0, "rev-vdW-DF2": 1.0, "RPBE+D3(0)": 1.0}, "gap_between_the_cells_levels_at_Γ_eV": {"r²SCAN+rVV10": 1.53, "HSE06+D3(BJ)": 1.85}, "about": "It was relaxed from the lowest form that an earlier search, in our DFT code, had found from starts near the plain cut. One whose atoms have hopped to other sites could be lower.", "largest_move_as_the_opening_relaxed_A": 0.36}, "free_atom_moment_muB": {"r²SCAN+rVV10": 2.0, "HSE06+D3(BJ)": 2.0, "rev-vdW-DF2": 2.0, "RPBE+D3(0)": 2.0}, "outcome": "In r²SCAN+rVV10 the top lies 4.2 eV under the free atom, so the barrier and any rate are only those of moving between two bound sites, and not of getting free. In r²SCAN+rVV10 the opening holds the atom 5.3 eV more tightly than the perfect sheet's face does, so getting away costs more than passing.", "energies": {"barrier_from_above_eV": {"r²SCAN+rVV10": 1.85, "HSE06+D3(BJ)": 1.83, "rev-vdW-DF2": 1.98, "RPBE+D3(0)": 2.12}, "barrier_from_below_eV": {"r²SCAN+rVV10": 1.85, "HSE06+D3(BJ)": 1.83, "rev-vdW-DF2": 1.98, "RPBE+D3(0)": 2.12}, "binding_energy_eV": {"r²SCAN+rVV10": 6.01, "HSE06+D3(BJ)": 6.18, "rev-vdW-DF2": 5.93, "RPBE+D3(0)": 5.57}, "top_over_the_free_atom_eV": {"r²SCAN+rVV10": -4.16, "HSE06+D3(BJ)": -4.36, "rev-vdW-DF2": -3.95, "RPBE+D3(0)": -3.45}, "deepest_minimum_over_an_adatom_on_the_perfect_sheet_eV": {"r²SCAN+rVV10": -5.27, "HSE06+D3(BJ)": -5.4, "rev-vdW-DF2": -4.96, "RPBE+D3(0)": -4.85}, "top_over_an_adatom_on_the_perfect_sheet_eV": {"r²SCAN+rVV10": -3.42, "HSE06+D3(BJ)": -3.58, "rev-vdW-DF2": -2.98, "RPBE+D3(0)": -2.73}}, "agreement": {"barrier_from_above": "The 4 functionals span 0.29 eV (16% of r²SCAN+rVV10's value), and agree on the sign.", "binding_energy": "The 4 functionals span 0.61 eV (10% of r²SCAN+rVV10's value), and agree on the sign.", "top_over_the_free_atom": "The 4 functionals span 0.91 eV (22% of r²SCAN+rVV10's value), and agree on the sign."}, "the_guest's_vibrations_per_cm": {"about": "Harmonic, and negative where imaginary. The sheet is held still, so the top's lowest, which is taken as the one along the path, can be real. Those under about 100, or 200 for H, are within the noise.", "at_the_landing_from_above": [338, 374, 376], "at_the_top": [-167, 622, 650]}, "what_zero_point_energy_would_add_to_the_barrier_eV": 0.01, "rates": {"about": "Passages a second of an atom at the upper landing, by harmonic transition-state theory with no tunnelling: the prefactor times exp(−barrier/kT). The prefactor has only the guest's own vibrations and zero-point energy, with the sheet held still and soft or imaginary modes taken as at least 50 cm⁻¹, so it's rough, by a factor of ten or more. It leaves out getting away on the far side, and the atom's leaving, pairing or etching the sheet by easier ways.", "at_25_C": {"log10_of_the_prefactor_per_s": 12.4, "log10_of_the_rate_per_s": {"r²SCAN+rVV10": -18.9, "HSE06+D3(BJ)": -18.5, "rev-vdW-DF2": -21.1, "RPBE+D3(0)": -23.4}, "spread_in_decades": 4.9}, "at_400_C": {"log10_of_the_prefactor_per_s": 12.5, "log10_of_the_rate_per_s": {"r²SCAN+rVV10": -1.3, "HSE06+D3(BJ)": -1.2, "rev-vdW-DF2": -2.3, "RPBE+D3(0)": -3.4}, "spread_in_decades": 2.2}}, "landing_from_above": {"height_A": 1.33, "nearest_neighbours_A": {"B": [1.9, 1.9, 1.9]}, "moment_in_the_guest's_paw_sphere_muB": 0.05, "guest_bader_charge_e": -1.39, "largest_move_of_a_sheet_atom_A": 0.81, "cell_moment_muB": {"r²SCAN+rVV10": 1.0, "HSE06+D3(BJ)": 1.0, "rev-vdW-DF2": 1.0, "RPBE+D3(0)": 1.0}, "gap_between_the_cells_levels_at_Γ_eV": {"r²SCAN+rVV10": 1.13, "HSE06+D3(BJ)": 1.38}}, "landing_from_below": {"height_A": -1.33, "nearest_neighbours_A": {"B": [1.9, 1.9, 1.9]}, "moment_in_the_guest's_paw_sphere_muB": 0.05, "guest_bader_charge_e": -1.39, "largest_move_of_a_sheet_atom_A": 0.6, "cell_moment_muB": {"r²SCAN+rVV10": 1.0, "HSE06+D3(BJ)": 1.0, "rev-vdW-DF2": 1.0, "RPBE+D3(0)": 1.0}, "gap_between_the_cells_levels_at_Γ_eV": {"r²SCAN+rVV10": 1.13, "HSE06+D3(BJ)": 1.38}}, "top_of_the_path": {"height_A": 0.04, "nearest_neighbours_A": {"B": [1.72, 1.72, 1.79]}, "moment_in_the_guest's_paw_sphere_muB": 0.0, "guest_bader_charge_e": -1.49, "largest_move_of_a_sheet_atom_A": 1.09, "cell_moment_muB": {"r²SCAN+rVV10": 1.0, "HSE06+D3(BJ)": 1.0, "rev-vdW-DF2": 1.0, "RPBE+D3(0)": 1.0}, "gap_between_the_cells_levels_at_Γ_eV": {"r²SCAN+rVV10": 1.59, "HSE06+D3(BJ)": 2.08}, "energy_of_deforming_the_sheet_alone_eV": 2.51}, "path": {"about": "From above to below, in r²SCAN+rVV10 on the quicker settings. Energies count from the landing from above, and the images' include the smearing's entropy. Images are only roughly relaxed, on springs, and can lie a few per cent over a saddle. Of two humps in a hop that mirror each other only one was climbed.", "steps": [{"minimum_eV": 0.0, "height_A": 1.33, "nearest_neighbours_A": {"B": [1.9, 1.9, 1.9]}}, {"hop": "climbed", "top_eV": 1.86, "images_height_A": [1.33, 0.88, 0.43, 0.04, -0.53, -0.96, -1.33], "images_eV": [0.0, 0.73, 1.61, 1.86, 1.37, 0.57, 0.0], "images_cell_moment_muB": [1.0, 1.0, 1.0, 1.0, 1.0, 1.0, 1.0]}, {"minimum_eV": 0.0, "height_A": -1.33, "nearest_neighbours_A": {"B": [1.9, 1.9, 1.9]}}], "crosses_this_far_from_the_axis_A": 0.1}, "structures": {"about": "Cartesian positions in Å, from r²SCAN+rVV10, of the guest and then of 24 of the sheet's atoms about its way.", "cell": [[14.99, 0.0, 0.0], [-7.495, 12.982, 0.0], [0.0, 0.0, 14.0]], "empty": ["B -1.09 0.70 0.12", "B -2.47 2.87 -0.01", "N -1.21 2.14 -0.03", "B 1.24 -3.60 -0.14", "B 0.00 -1.43 -0.36", "N 1.23 -2.14 -0.18", "B 1.09 0.70 0.12", "N 2.39 0.00 0.15", "B 0.00 2.91 -0.06", "N 1.21 2.14 -0.03", "N 0.00 4.34 -0.09", "B 2.47 -1.44 0.01", "N 3.73 -2.15 0.04", "B 3.68 0.71 0.13", "B 2.47 2.87 -0.01", "N 3.72 2.15 0.08", "N -3.73 -2.15 0.04", "B -3.68 0.71 0.13", "N -2.39 0.00 0.15", "N -3.72 2.15 0.08", "B -1.24 -3.60 -0.14", "N 0.00 -4.33 -0.16", "B -2.47 -1.44 0.01", "N -1.23 -2.14 -0.18"], "landing_from_above": ["S 0.00 0.00 1.60", "B -1.31 0.76 0.44", "B -2.50 2.89 0.05", "N -1.25 2.18 0.22", "B 1.25 -3.61 0.06", "B 0.00 -1.51 0.44", "N 1.26 -2.17 0.23", "B 1.31 0.76 0.44", "N 2.51 -0.01 0.22", "B 0.00 2.90 0.18", "N 1.25 2.18 0.22", "N 0.00 4.33 0.04", "B 2.51 -1.45 0.18", "N 3.75 -2.17 0.04", "B 3.75 0.72 0.05", "B 2.50 2.89 0.05", "N 3.75 2.16 0.01", "N -3.75 -2.17 0.04", "B -3.75 0.72 0.05", "N -2.51 -0.01 0.22", "N -3.75 2.16 0.01", "B -1.25 -3.61 0.06", "N 0.00 -4.33 0.02", "B -2.51 -1.45 0.18", "N -1.26 -2.17 0.23"], "landing_from_below": ["S 0.00 0.00 -1.60", "B -1.31 0.76 -0.44", "B -2.50 2.89 -0.05", "N -1.25 2.18 -0.23", "B 1.25 -3.61 -0.05", "B 0.00 -1.51 -0.44", "N 1.26 -2.17 -0.23", "B 1.31 0.75 -0.43", "N 2.51 -0.01 -0.22", "B 0.00 2.90 -0.19", "N 1.25 2.18 -0.23", "N 0.00 4.33 -0.04", "B 2.51 -1.45 -0.18", "N 3.75 -2.17 -0.04", "B 3.75 0.72 -0.05", "B 2.50 2.89 -0.05", "N 3.75 2.16 -0.01", "N -3.75 -2.17 -0.04", "B -3.75 0.72 -0.05", "N -2.51 -0.01 -0.22", "N -3.75 2.16 -0.01", "B -1.25 -3.61 -0.05", "N 0.00 -4.33 -0.01", "B -2.51 -1.45 -0.18", "N -1.26 -2.17 -0.22"], "top_of_the_path": ["S 0.07 0.04 0.46", "B -1.45 0.84 0.37", "B -2.54 2.94 0.14", "N -1.31 2.25 0.41", "B 1.27 -3.67 0.13", "B 0.00 -1.68 0.37", "N 1.29 -2.26 0.41", "B 1.51 0.87 1.12", "N 2.62 -0.01 0.65", "B 0.02 2.92 0.42", "N 1.30 2.28 0.65", "N 0.00 4.34 0.14", "B 2.54 -1.44 0.42", "N 3.76 -2.17 0.13", "B 3.80 0.72 0.31", "B 2.52 2.93 0.31", "N 3.77 2.18 0.25", "N -3.75 -2.17 -0.11", "B -3.81 0.73 -0.01", "N -2.58 0.00 0.15", "N -3.77 2.18 -0.01", "B -1.27 -3.66 -0.01", "N 0.00 -4.35 -0.02", "B -2.52 -1.45 0.07", "N -1.28 -2.23 0.15"]}, "run_times": ["r²SCAN+rVV10 relaxations of the perfect sheet's unit in VASP, at eight lattice constants (2 atoms): 412 s on 8 vCPUs (AMD EPYC).", "r²SCAN+rVV10 relaxation in VASP, with any trials of other spin states, 6 runs (71 to 72 atoms): 1,248 to 6,509 s each on 16 vCPUs (AMD EPYC, Intel Xeon).", "a search for resting places and paths, by the learned potential PET-MAD-S 1.6 (72 atoms): 387 s on 8 vCPUs (Intel Xeon).", "r²SCAN+rVV10 relaxation of one image across its path, in VASP, 5 runs (72 atoms): 1,478 to 3,589 s each on 16 vCPUs (AMD EPYC).", "r²SCAN+rVV10 search for a saddle in VASP, with the guest's vibrations and any trials of other spin states there (72 atoms): 2,339 s on 16 vCPUs (AMD EPYC).", "single points in VASP, with any trials of other spin states, by r²SCAN+rVV10, rev-vdW-DF2, RPBE+D3(0), 4 runs (71 to 72 atoms): 803 to 1,473 s each on 16 vCPUs (AMD EPYC, Intel Xeon).", "single points in VASP, with any trials of other spin states, by r²SCAN+rVV10, HSE06+D3(BJ), 4 runs (71 to 72 atoms): 540 to 1,030 s each on 32 vCPUs (AMD EPYC).", "single points in VASP, with any trials of other spin states, by r²SCAN+rVV10 (71 atoms): 703 s on 16 vCPUs (AMD EPYC).", "the guest's vibrations by finite differences, in r²SCAN+rVV10, in VASP (72 atoms): 1,468 s on 16 vCPUs (Intel Xeon).", "single points in VASP, with any trials of other spin states, by r²SCAN+rVV10, rev-vdW-DF2, RPBE+D3(0) (1 atoms): 563 s on 8 vCPUs (AMD EPYC).", "single points in VASP, with any trials of other spin states, by r²SCAN+rVV10, HSE06+D3(BJ) (1 atoms): 256 s on 8 vCPUs (AMD EPYC).", "single points in VASP, with any trials of other spin states, by r²SCAN+rVV10 (1 atoms): 139 s on 8 vCPUs (AMD EPYC)."]}